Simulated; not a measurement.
{"formula": "CsAgCu2Se2", "space_group": "C2/m", "property": "relaxed structure and formation energy", "method": {"name": "r²SCAN+rVV10", "program": "dft"}, "notes": ["A learned potential took the relaxation's first steps, and DFT finished it. No distortion of lower symmetry was looked for, except any that an order of spins or orbitals brings, so the crystal may be unstable against one.", "The hull is built from a list of measured and predicted phases of these elements, in the same method. Most of those were relaxed by a learned potential and then loosely by DFT, which in a few left the potential's cell as it was.", "In our tests the cohesive energies of 22 transition metals missed by 0.4 eV per atom on average, and a compound carries its elements' errors in proportion.", "The formation energy is relative to bcc Cs, fcc Ag, fcc Cu and trigonal Se.", "Our list of phases has no other structure of this formula, so none was compared.", "r²SCAN+rVV10 puts Cu's and Ag's filled d levels too high, so such a compound's gap is typically 0.6 to 1.1 eV too narrow, and can close."], "values": {"formation_energy_eV_per_atom": -0.484, "energy_above_hull_meV_per_atom": 74, "cohesive_energy_eV_per_atom": 3.42, "band_gap_eV": 1.71, "gap_is_direct": false, "least_direct_gap_eV": 1.82, "density_g_per_cm3": 4.91, "volume_Å3_per_atom": 29.67, "magnetic_order": "none", "dimensions_of_bonding": 3, "is_polar": false, "nearest_neighbours_Å": {"Cu–Se": 2.27, "Ag–Se": 2.53, "Cs–Se": 3.58}, "neighbours": {"Cs": "6 Se (4 at 3.58 and 2 at 3.59 Å) [CsSe₆ octahedron, angles 78 to 102°]", "Ag": "2 Se at 2.53 Å (180° apart) and 4 Cu at 2.79 Å", "Cu": "2 Se at 2.27 Å (180° apart), 2 Cu at 2.64 Å and 2 Ag at 2.79 Å", "Se": "2 Cu at 2.27 Å (71° apart), 1 Ag at 2.53 Å and 3 Cs (2 at 3.58 and 1 at 3.59 Å) [SeCu₂AgCs₃ octahedron, angles 71 to 102°]"}, "lowest_mixture_of_other_formulas": [{"formula": "CsCu2Se2", "space_group": "I4/mmm", "share_of_atoms": 0.833, "formation_energy_eV_per_atom": -0.67, "structure_is_by_analogy": true}, {"formula": "Ag", "share_of_atoms": 0.167}], "energy_above_that_mixture_meV_per_atom": 74}, "structure": {"cell": {"a": 9.828, "b": 5.279, "c": 6.864, "beta": 91.53}, "sites": [["Cs", "2a", 0, 0, 0], ["Ag", "2d", 0, 0.5, 0.5], ["Cu", "4f", 0.25, 0.25, 0.5], ["Se", "4i", 0.318, 0, 0.7543]], "relaxed_in": "r²SCAN+rVV10", "before_relaxation": {"source": "a calculated one from the Open Quantum Materials Database", "space_group": "C2/m", "cell": {"a": 9.765, "b": 5.408, "c": 7.099, "beta": 92.06}, "sites": [["Cs", "2a", 0, 0, 0], ["Ag", "2d", 0, 0.5, 0.5], ["Cu", "4f", 0.25, 0.25, 0.5], ["Se", "4i", 0.3182, 0, 0.7486]]}}, "notes_on_the_results": {"notes": ["The relaxed crystal is itself among the listed phases, one from OQMD.", "No moments survive from a start with parallel spins.", "The band gap is indirect, from the zone-boundary point k = (0, 0, 0.5) to Γ. The least direct gap lies at the zone-boundary point k = (0, 0, 0.5). Here k is in the reciprocal axes of the conventional cell."], "on_the_method": {"known_error": "On compounds with a large volume per atom in our tests, it missed measured formation enthalpies by 0.06 eV per atom and volumes by 1.7% on average. Its competing phases and elements may have used any of our builds. Put on one zero, their energies agreed within 0.13 meV per atom in nine of ten, but about one magnetic run in fifty ended in another state."}}, "run_times": {"relaxation_and_ground_state": ["The learned potential PET-MAD, first guess at the structure, which DFT may not use (6 atoms): 9 s on 4 vCPUs (Intel Xeon).", "r²SCAN+rVV10 single point, 2 runs (6 atoms): 17 s (60 k-points, spin-polarised) and 23 s (240 k-points) on 4 vCPUs (Intel Xeon).", "r²SCAN+rVV10 relaxation (6 atoms, 60 k-points, 5 steps): 20 s on 4 vCPUs (Intel Xeon).", "r²SCAN+rVV10 single point with band energies, 2 runs (6 atoms, 60 k-points): 9 s (bands at 23 k-points) and 15 s (bands at 113 k-points) on 4 vCPUs.", "Together these used 6.2 vCPU-minutes."]}}